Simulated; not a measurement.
{"step": "SiICH3* → SiCH3* + I*", "face": "Ti₅Si₃(0001)", "about": "Part of a network of reactions for the thermal atomic layer deposition of Ti5Si3 on itself. The slab was cut from the crystal at rev-vdW-DF2's lattice (a = 7.444, c = 5.105 Å), and is 7.7 Å thick, with its lowest 53% of atoms held and Si and Ti outermost. In rev-vdW-DF2 it had the lowest surface energy of 13 endings of 3 low-index faces that aren't polar, each in its smallest cell, at chemical potentials midway between those of the film's equilibria with its two neighbouring solids. It's a magnet in rev-vdW-DF2, with up to 0.3 μB on an atom, and the learned potentials that proposed its structures take no spin. In rev-vdW-DF2's tests of this slab with Cl, CO and an adatom, a finer k-mesh than the energies' moved an energy of adsorption by up to 0.005 eV (0.2%), and more held layers by 0.08 eV (3.8%), where the percentages are of those energies' mean size. The moments lie in the slab's held underside, and the calculated crystal has none. They vary by a few μB a cell with the method and the k-mesh, at little cost in energy. r²SCAN+rVV10 would make the clean slab a stronger magnet, and 10 meV an atom lower than without spin, but that state isn't used.", "method": "Plane-wave PAW DFT in our DFT code. rev-vdW-DF2 made the structures and vibrations, from starts that learned potentials proposed, and r²SCAN+rVV10, optB88-vdW and RPBE are single points on those structures. optB88-vdW is close kin to rev-vdW-DF2, so their agreement shows little, and RPBE has no dispersion, so it binds large fragments too weakly. A star marks what is adsorbed. Each fragment is alone in its cell on a clean face, where a film that grows is crowded and rough. Energies are electronic, with no zero-point energy unless they say so. The slab is Ti54Si36, with its lowest 48 atoms held, in a cell of 1.44 nm² by 25 Å, with a dipole correction. Its k-mesh is 2×2 shifted for structures and 3×3 shifted for energies, which are extrapolated from a Gaussian smearing of 0.2 eV. Each energy had a search for lower electronic states. rev-vdW-DF2's also tested for a magnet, and the other methods have spin only where it found one. Wavenumbers are with the slab held still, so by the reduced mass the stretch of a bond to one of its atoms is too low, by up to about half where that atom is much the lighter. Reactants and products are each at their lowest found, and apart, from runs that aren't among those timed here. Atoms count as bonded within 1.22 times the sum of their covalent radii plus 0.1 Å, and hollows of different stacking aren't told apart.", "search": "The learned potential PET-MAD began 18 scans and 40 guesses with the bonds half made, and refined the lowest, which it also tried at 24 other places. Another learned potential climbed from 32 copies of the lowest tops. DFT tried 3 of the lowest paths, and a lower one may exist. Moves between sites and conformers are taken to be faster than the step. One calculator jumped between all these structures, which is the likely cause of any warning on its trajectory's energy.", "known_errors": ["Against 15 barriers of small molecules on Ru, Rh, Ir and NiAl, derived from measurements (three are those of functionals that match molecular beams, one of them RPBE), the mean absolute error was 0.41 eV (46% of the mean size) in rev-vdW-DF2, 0.50 (55%) in r²SCAN+rVV10, 0.35 (39%) in optB88-vdW and 0.16 (18%) in RPBE. On average rev-vdW-DF2 put the 7 from the gas 0.56 eV (77%) too low, the 5 splittings on the surface 0.29 eV (31%) too low and the 3 recombinations 0.28 eV (22%) too high. In rev-vdW-DF2, 29 differences between them of over 0.2 eV (0.87 on average) were 58% off, and 86% had the right sign. So rev-vdW-DF2 missed our pass mark (0.2 eV and 25%, with differences under 50% off and 85% right in sign). RPBE met it. Trends between faces are barely tested. No measured case had a halogen, a precursor or a large ligand, or was on Mo or a silicide.", "A random 162 steps were searched again on PET-MAD alone, about three times as hard and from another seed. In rev-vdW-DF2 its top was over 0.1 eV lower (about 14% of a typical barrier) in 24, and that much higher in 11. Only 10 of the lower ones were converged saddles that lead to the products, and those were at most 0.5 eV lower.", "As a test of the program alone, VASP made r²SCAN+rVV10 single points on the same structures for 1099 steps of smaller fragments without spin. Its barriers differed from our DFT code's by a mean 0.004 eV (0.6% of their mean size), and by at most 0.03."], "outcome": "The top is a saddle that was converged on DFT's forces, with a negative curvature along its mode. DFT relaxations from its two sides gave the structures before and after it. Those could stop at 0.05 eV/Å, so either may be a shelf and no true minimum. The saddle's mode hardly changes the reacting Si–I distance, so it's mainly another motion, such as a turn, a slide or an approach to the slab.", "top_above_the_reactants_eV": {"rev-vdW-DF2": 0.69, "r²SCAN+rVV10": 0.75, "optB88-vdW": 0.66, "RPBE": 0.51, "range": "0.24 eV, 37% of their mean size (0.09 eV without RPBE)"}, "reaction_energy_eV": {"rev-vdW-DF2": -1.13, "r²SCAN+rVV10": -1.19, "optB88-vdW": -1.07, "RPBE": -0.96, "range": "0.23 eV, 21% of their mean size (0.12 eV without RPBE)", "signs": "agree"}, "rates": {"about": "By transition-state theory, at kT/h over the highest in free energy of the top and the two sides, with no tunnelling, diffusion or count of equivalent paths. Where two fragments meet, a constant is per site, and is to be multiplied by both coverages. The adsorbate's atoms vibrate harmonically on a rigid slab, with imaginary modes and those under 50 cm⁻¹ raised to that, which understates the entropy of what is loosely bound.", "°C": [200, 300, 400], "forward": {"rev-vdW-DF2_zero_point_change_to_the_top_eV": 0.01, "rev-vdW-DF2_prefactor_over_the_top_at_300_°C_per_s": "4.3e+12", "log10_rate_constant_per_s": {"rev-vdW-DF2": [5.1, 6.5, 7.4], "r²SCAN+rVV10": [4.6, 6.0, 7.0], "optB88-vdW": [5.4, 6.7, 7.6], "RPBE": [7.1, 8.1, 8.8], "range": [2.5, 2.1, 1.8], "range_without_RPBE": [0.8, 0.7, 0.6]}}, "backward": {"rev-vdW-DF2_zero_point_change_to_the_top_eV": 0.0, "rev-vdW-DF2_prefactor_over_the_top_at_300_°C_per_s": "7.6e+12", "log10_rate_constant_per_s": {"rev-vdW-DF2": [-6.6, -3.2, -0.8], "r²SCAN+rVV10": [-7.9, -4.2, -1.7], "optB88-vdW": [-5.7, -2.4, -0.1], "RPBE": [-2.8, -0.1, 1.9], "range": [5.1, 4.1, 3.6], "range_without_RPBE": [2.2, 1.8, 1.6]}}}, "in_rev-vdW-DF2": {"apart": {"SiICH3*": "C to 1 Ti; H to 1 Ti; Si to 3 Ti; I to 1 Ti", "SiCH3*": "C to 1 Ti; H to 1 Ti; Si to 1 Si and 3 Ti", "I*": "I to 3 Ti"}, "along_the_path": {"before": {"eV_against_the_top_on_the_structures_mesh": -0.02, "parting_Si5–I6_Å": 2.73, "bonded": "Si to 1 Si and 2 Ti; I to 1 Ti"}, "top": {"eV_against_the_top_on_the_structures_mesh": 0.0, "parting_Si5–I6_Å": 2.71, "bonded": "Si to 1 Si and 2 Ti; I to 1 Ti"}, "after": {"eV_against_the_top_on_the_structures_mesh": -1.28, "parting_Si5–I6_Å": 3.94, "bonded": "Si to 2 Si and 2 Ti; I to 3 Ti"}}, "at_the_top": {"bonds_to_the_slab_Å": {"Si5–Si(s)": [2.44], "Si5–Ti(s)": [2.46, 3.06], "I6–Ti(s)": [2.84]}, "own_bonds_Å": {"C1–H2": 1.1, "C1–H3": 1.1, "C1–H4": 1.1, "C1–Si5": 1.9, "Si5–I6": 2.71}, "bader_charge_e": -0.48, "bader_charges_e": {"C1": -0.7, "H2": 0.02, "H3": 0.03, "H4": 0.02, "Si5": 0.62, "I6": -0.47}, "work_function_eV": {"clean": 4.54, "with_it": 4.39}, "d_band_centre_of_the_bonded_atoms_when_clean_eV": 0.95, "moment_of_the_cell_μB": {"clean": 2.07, "with_it": 1.88}, "largest_move_of_a_slab_atom_Å": 0.19, "wavenumbers_cm-1": "15i 36 83 96 149 169 177 200 262 656 740 758 1211 1394 1398 2935 3014 3027", "structure_Å": "C1 0.00 0.00 3.26; H2 -0.26 0.45 4.23; H3 -0.11 -1.09 3.33; H4 1.05 0.25 3.01; Si5 -1.10 0.72 1.89; I6 -3.43 -0.38 2.73; Ti(s) -2.90 -0.87 -0.01; Ti(s) -1.26 2.00 -0.21; Si(s) -0.34 -0.45 -0.12"}}, "doubts": ["Some of these results are doubtful; see the notes after them."], "notes_on_the_results": {"doubts": ["SiICH3* has no spin in r²SCAN+rVV10, which would make the slab a stronger magnet. Its energy includes rev-vdW-DF2's change with spin less the clean slab's, of -0.01 eV.", "SiICH3* had the program's warning on its electronic state: unconfirmed state.", "SiCH3* has no spin in r²SCAN+rVV10, which would make the slab a stronger magnet. Its energy includes rev-vdW-DF2's change with spin less the clean slab's, of -0.01 eV.", "SiCH3* had the program's warning on its electronic state: unconfirmed state.", "I* has no spin in r²SCAN+rVV10, which would make the slab a stronger magnet. Its energy includes rev-vdW-DF2's change with spin less the clean slab's, of -0.03 eV.", "I* had the program's warning on its electronic state: unconfirmed state.", "The top has no spin in r²SCAN+rVV10, which would make the slab a stronger magnet. Its energy includes rev-vdW-DF2's change with spin less the clean slab's, of -0.01 eV.", "The top had the program's warning on its electronic state: unconfirmed state."]}, "run_times": ["a search for a fragment's poses with the learned potential PET-MAD (96 atoms): 1,045 s on 16 vCPUs (Intel Xeon).", "a search for a step's saddles with the learned potential PET-MAD (96 atoms): 1,798 s on 16 vCPUs (AMD EPYC).", "rev-vdW-DF2 search for a saddle and its ends in our DFT code, with the learned potential PET-MAD choosing the steps, 2 runs (96 atoms): 2,780 to 4,654 s each on 16 vCPUs (AMD EPYC, Intel Xeon).", "rev-vdW-DF2 relaxation of a slab in our DFT code (90 atoms): 360 s on 16 vCPUs (AMD EPYC).", "rev-vdW-DF2 single point on a slab in our DFT code, with a search for lower electronic states, 5 runs (90 to 96 atoms): 38 to 9,352 s each on 16 vCPUs (AMD EPYC, Intel Xeon).", "r²SCAN+rVV10 single point on a slab in our DFT code, with a search for lower electronic states, 2 runs (90 to 96 atoms): 334 to 425 s each on 16 vCPUs (Intel Xeon).", "optB88-vdW single point on a slab in our DFT code, with a search for lower electronic states, 2 runs (90 to 96 atoms): 889 to 3,640 s each on 16 vCPUs (AMD EPYC, Intel Xeon).", "RPBE single point on a slab in our DFT code, with a search for lower electronic states, 2 runs (90 to 96 atoms): 1,175 to 1,212 s each on 16 vCPUs (AMD EPYC).", "searches for saddles and their ends with a learned potential, and not DFT (96 atoms): 46 s on one shared H100.", "rev-vdW-DF2 force constants of an adsorbate by finite differences in our DFT code (96 atoms): 4,510 s on 16 vCPUs (Intel Xeon)."]}